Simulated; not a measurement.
{"fragment": "Co(iPr-amd)2", "formula": "CoC16H34N4", "covered_by": "I*, 6 in the cell, or 3.8 a nm²", "abbreviations": {"iPr-amd": "N,N'-diisopropylacetamidinate, C8H17N2"}, "face": "CoSi(100)", "about": "Part of a network of reactions for the thermal atomic layer deposition of CoSi on itself. The slab was cut from the crystal at rev-vdW-DF2's lattice (a = 4.419 Å), and is 7.5 Å thick, with its lowest 50% of atoms held and Co and Si outermost. In rev-vdW-DF2 it had the lowest surface energy, by only 1 to 3%, of 29 endings of 6 low-index faces that aren't polar, each in its smallest cell, at chemical potentials midway between those of the film's equilibria with its two neighbouring solids. In rev-vdW-DF2's tests of this slab with Cl, CO and an adatom, a finer k-mesh than the energies' moved an energy of adsorption by up to 0.008 eV (0.5%), a wider cell (where the site was the same) by 0.005 eV (0.3%), and more held layers by 0.01 eV (0.7%), where the percentages are of those energies' mean size. The clean slab has no moment in rev-vdW-DF2, but r²SCAN+rVV10 has a magnetic state that is 20 meV an atom lower, which isn't used.", "method": "Plane-wave PAW DFT in our DFT code. rev-vdW-DF2 made the structures and vibrations, from starts that learned potentials proposed, and r²SCAN+rVV10, optB88-vdW and RPBE are single points on those structures. optB88-vdW is close kin to rev-vdW-DF2, so their agreement shows little. RPBE has no dispersion, so it binds large fragments too weakly, to the slab and to each other. A star marks what is adsorbed. Energies are electronic, with no zero-point energy unless they say so. PET-MAD ran with D3 dispersion. The slab is Co64Si64, with its lowest 64 atoms held, in a cell of 1.56 nm² by 32.5 Å, with a dipole correction. Its k-mesh is 2×2 shifted for structures and 2×2 shifted for energies, which are extrapolated from a Gaussian smearing of 0.2 eV. Each energy had a search for lower electronic states. rev-vdW-DF2's also tested for a magnet, and the other methods have spin only where it found one. In a bond or a structure the slab's atoms are marked (s) and the layer's (l), and z is from the slab's highest atom under the layer alone. Atoms count as bonded within 1.22 times the sum of their covalent radii plus 0.1 Å, and hollows of different stacking aren't told apart. Wavenumbers are with the slab held still, so by the reduced mass the stretch of a bond to one of its atoms is too low, by up to about half where that atom is much the lighter. The layer is held still too, so the stretch of a heavy atom's bond to one of its light atoms can be several times too low. The layer's copies are spectators, and whatever the equation names is added to them. Every structure has that same count, which stay whole on the slab but are arranged anew, and its energy is taken against the layer alone, as its own search arranged it, which needn't be the lowest way. What is added can squeeze the spectators into the rest of a small cell, which can cost more than on a wide face at this coverage. Only a metal atom that is added, bare or in a complex, may bond to spectators, and not if one of its ligands is their like. Any other bond to one counts as another species, and so as another step. Whether such a layer would form, or last at a process's temperature, isn't tested here.", "the_layer_alone_in_rev-vdW-DF2": {"copies_by_their_bonds": {"I to 1 Co and 1 Si": 6}}, "known_errors": ["Against 9 binding energies of H, O and small molecules on Ru, Rh and Ir, derived from measurements, the mean absolute error was 0.33 eV (29% of the mean size) in rev-vdW-DF2, 0.49 (43%) in r²SCAN+rVV10, 0.33 (29%) in optB88-vdW and 0.29 (25%) in RPBE. In rev-vdW-DF2, all of them were too strong. RPBE's error is mostly that of NH₃ and two alkanes, which it binds too weakly or not at all. In rev-vdW-DF2, 7 differences between them of over 0.2 eV (0.61 on average) were 25% off, and 100% had the right sign. So rev-vdW-DF2 missed our pass mark (0.2 eV and 25%, with differences under 50% off and 85% right in sign). Trends between faces are barely tested. No measured case had a halogen, a precursor or a large ligand, or was on Mo or a compound.", "In all 26 whole reactions that were checked against tabulated enthalpies (of metal halides, carbonyls and RuO₄), all four methods put the way from the gaseous precursor to the film too far uphill, by a mean 1.6 to 1.9 eV a molecule (47% to 57% of the mean size). Their spread doesn't show this error, and how it's shared among the steps is unknown.", "That check is of clean faces. Among spectators only two values were checked, water's binding among O on Ru and CO's barrier to burning among O on Rh (with 0.44 of a layer, against the measured 0.5), and the mean absolute error was 0.18 eV (20% of the mean size) in rev-vdW-DF2, 0.33 (37%) in r²SCAN+rVV10, 0.18 (21%) in optB88-vdW and 0.27 (30%) in RPBE. These are too few for a pass.", "A lower arrangement may exist. A fragment that is no step's reactant has seldom had such a start.", "Of 161 random states and tops on covered faces, a search twice as long from another seed found one lower by over 0.1 eV for 29 (18%), by 1.12 eV at most, and only a higher one for 25. It found one for 1 of the 2 that had none.", "In 14 random cases with no spin in the narrower cells, VASP's r²SCAN+rVV10 gave the saddles' heights over their two ends within 0.008 eV of this program's on average (1.0% of their mean size), and 0.04 eV at worst."], "search": "The learned potential PET-MAD relaxed 56 starts, and then 32 changes to the lowest. The starts brought the free molecule down onto the layer or into a hole in it, or took its poses from the clean face, so a lower form may lie behind a barrier. Some were set aside, as two spectators came within bonding distance (4 starts); a spectator rose out of contact with the slab (1 start). Another learned potential relaxed the lowest again. DFT relaxed 6 of the proposed structures.", "reaction": "Co(iPr-amd)2(g) → Co(iPr-amd)2*", "its_energy_eV": {"covered": {"rev-vdW-DF2": -2.04, "optB88-vdW": -2.4, "RPBE": 0.56, "range": "2.96 eV, 178% of their mean size (0.36 eV without RPBE)", "signs": "differ, but only by RPBE's"}, "clean": {"rev-vdW-DF2": -4.35, "optB88-vdW": -4.43, "RPBE": -0.25}}, "rise_from_the_clean_face_eV": {"rev-vdW-DF2": 2.32, "optB88-vdW": 2.03, "RPBE": 0.81, "range": "1.51 eV, 88% of their mean size (0.29 eV without RPBE)", "signs": "agree"}, "entrance": "PET-MAD pressed the molecule through the layer onto the slab and lifted it off in several ways, and DFT relaxed only the highest point of the lowest one or two, with the height of its centre held and springs that keep its bonds from stretching far, which can raise it. A point whose layer then moved by over 0.8 Å is passed over, so the easiest way in may be lower. It lay 3.7 Å from the slab, and at -1.04 eV against the free molecule in rev-vdW-DF2. So no clear barrier over the gas was seen, but the potential may hide one further in.", "in_rev-vdW-DF2": {"bonded": "H to 1 Co", "bonded_on_the_clean_face": "Co to 3 Co and 2 Si; N to 1 Si (×2); N to 1 Co (×2)", "bonds_to_the_slab_Å": {"H24–Co(s)": [1.83]}, "own_bonds_Å": {"Co1–C6": 2.36, "C2–C6": 1.5, "Co1–N7": 1.9, "C6–N7": 1.34, "N7–C8": 1.46, "C8–C10": 1.53, "C8–C14": 1.53, "Co1–N18": 1.9, "C6–N18": 1.34, "N18–C19": 1.45, "C19–C21": 1.54, "C19–C25": 1.53, "Co1–C33": 2.36, "C29–C33": 1.5, "Co1–N34": 1.9, "C33–N34": 1.34, "N34–C35": 1.46, "C35–C37": 1.53, "C35–C41": 1.53, "Co1–N45": 1.9, "C33–N45": 1.34, "N45–C46": 1.46, "C46–C48": 1.53, "C46–C52": 1.54}, "bader_charge_e": 0.39, "bader_charges_e": {"Co1": 1.03, "C2": 0.0, "C6": 1.0, "N7": -1.12, "C8": 0.38, "C10": 0.02, "C14": 0.03, "N18": -1.11, "C19": 0.39, "C21": -0.02, "C25": 0.02, "C29": 0.01, "C33": 1.0, "N34": -1.12, "C35": 0.39, "C37": 0.02, "C41": 0.03, "N45": -1.11, "C46": 0.39, "C48": 0.02, "C52": -0.02}, "work_function_eV": {"the_layer_alone": 5.19, "with_it": 4.11}, "moment_of_the_cell_μB": 1.43, "wavenumbers_cm-1": "33 34 49 50 55 58 63 74 84 93 101 110 115 124 124 131 135 141 150 158 169 178 193 198 200 202 215 223 235 245 260 267 269 283 287 301 318 322 383 393 404 406 407 428 449 457 472 477 505 525 537 540 551 669 674 785 787 818 827 855 859 893 895 897 898 904 912 921 923 950 981 998 999 1002 1009 1067 1084 1099 1100 1107 1108 1110 1120 1141 1151 1155 1170 1189 1202 1281 1283 1300 1301 1307 1313 1319 1322 1332 1336 1341 1341 1346 1347 1350 1359 1365 1366 1367 1397 1401 1404 1413 1421 1426 1428 1428 1430 1434 1435 1438 1440 1441 1444 1445 1449 1453 1454 1458 1465 1489 1504 2532 2556 2918 2921 2940 2943 2944 2945 2947 2949 2949 2953 2954 2976 2991 2996 2997 3004 3005 3006 3010 3011 3013 3014 3018 3019 3020 3024 3026 3027 3045 3053 3083 3085", "to_the_nearest_spectators_Å": ["H3–I(l) 3.03", "H32–I(l) 3.05", "H53–I(l) 3.17"], "structure_Å": "Co1 0.00 0.00 5.25; C2 -2.85 2.59 5.35; H3 -2.99 2.96 4.32; H4 -2.66 3.45 6.00; H5 -3.80 2.13 5.65; C6 -1.75 1.58 5.40; N7 -0.56 1.66 5.99; C8 -0.01 2.80 6.74; H9 1.00 2.49 7.01; C10 0.13 4.07 5.89; H11 0.69 4.83 6.45; H12 0.68 3.85 4.96; H13 -0.84 4.50 5.61; C14 -0.76 3.04 8.06; H15 -0.82 2.10 8.64; H16 -0.23 3.79 8.66; H17 -1.78 3.40 7.90; N18 -1.81 0.37 4.83; C19 -2.80 0.00 3.83; H20 -3.62 0.74 3.83; C21 -2.10 0.08 2.46; H22 -1.92 1.13 2.19; H23 -1.15 -0.46 2.47; H24 -2.82 -0.41 1.73; C25 -3.42 -1.37 4.12; H26 -2.67 -2.17 4.14; H27 -3.94 -1.35 5.09; H28 -4.17 -1.62 3.34; C29 2.74 -2.71 5.34; H30 2.89 -2.94 6.41; H31 2.45 -3.63 4.83; H32 3.70 -2.38 4.92; C33 1.70 -1.63 5.20; N34 1.78 -0.42 5.76; C35 2.91 0.06 6.53; H36 3.72 -0.69 6.46; C37 3.45 1.36 5.93; H38 3.77 1.20 4.89; H39 4.31 1.73 6.51; H40 2.68 2.14 5.92; C41 2.54 0.20 8.01; H42 1.70 0.90 8.14; H43 2.23 -0.77 8.43; H44 3.39 0.57 8.60; N45 0.52 -1.70 4.57; C46 0.06 -2.76 3.68; H47 -0.88 -2.38 3.24; C48 -0.29 -4.07 4.38; H49 0.60 -4.57 4.80; H50 -1.00 -3.89 5.20; H51 -0.76 -4.76 3.67; C52 1.04 -2.93 2.51; H53 2.00 -3.38 2.79; H54 1.23 -1.96 2.03; H55 0.55 -3.68 1.80; Co(s) -2.45 -0.35 -0.06; I(l) -2.10 5.09 2.36; I(l) 4.36 -0.82 2.39; I(l) 3.03 -6.35 2.38"}, "notes": ["Each method takes the free molecule at its own lowest spin, with 1 unpaired electron in rev-vdW-DF2, but 3 in r²SCAN+rVV10 and 3 in RPBE. On the surface they all began from rev-vdW-DF2's spin, so one that favours another may bind it too weakly, by up to several tenths of an eV.", "Co(iPr-amd)2* is bound differently on the clean face (Co to 3 Co and 2 Si; N to 1 Si (×2); N to 1 Co (×2)), so the two faces' values are of unlike states."], "doubts": ["Some of these results are doubtful; see the notes after them."], "notes_on_the_results": {"doubts": ["Co(iPr-amd)2* has a moment, but r²SCAN+rVV10 would make the whole slab a magnet. So that method ran without spin, and its energy includes rev-vdW-DF2's change with spin, of -0.27 eV.", "Co(iPr-amd)2* on the clean face has a moment, but r²SCAN+rVV10 would make the whole slab a magnet. So that method ran without spin, and its energy includes rev-vdW-DF2's change with spin, of -0.08 eV."]}, "run_times": ["a search for a fragment's layers with the learned potential PET-MAD (144 atoms): 2,284 s on 16 vCPUs (AMD EPYC).", "anneals by molecular dynamics, and relaxations with a learned potential, and not DFT (134 atoms): 41 s on one shared H100.", "relaxations with a learned potential, and not DFT, 2 runs (134 to 189 atoms): 2 s each on one shared H100.", "rev-vdW-DF2 relaxation of a slab in our DFT code, 11 runs (134 to 189 atoms): 81 to 3,577 s each on 16 vCPUs (AMD EPYC, Intel Xeon).", "rev-vdW-DF2 single point on a slab in our DFT code, with a search for lower electronic states, 7 runs (134 to 189 atoms): 66 to 3,035 s each on 16 vCPUs (AMD EPYC, Intel Xeon).", "a search for a fragment's poses with the learned potential PET-MAD (183 atoms): 3,096 s on 16 vCPUs (AMD EPYC).", "a search for a fragment's poses among spectators with the learned potential PET-MAD (189 atoms): 3,812 s on 16 vCPUs (Intel Xeon).", "a search for spectators' places around a held fragment with the learned potential PET-MAD (189 atoms): 428 s on 16 vCPUs (Intel Xeon).", "r²SCAN+rVV10 single point on a slab in our DFT code, with a search for lower electronic states, 3 runs (134 to 189 atoms): 525 to 1,283 s each on 16 vCPUs (AMD EPYC, Intel Xeon).", "optB88-vdW single point on a slab in our DFT code, with a search for lower electronic states, 3 runs (134 to 189 atoms): 69 to 3,077 s each on 16 vCPUs (AMD EPYC, Intel Xeon).", "RPBE single point on a slab in our DFT code, with a search for lower electronic states, 3 runs (134 to 189 atoms): 53 to 2,429 s each on 16 vCPUs (AMD EPYC, Intel Xeon).", "rev-vdW-DF2 force constants of an adsorbate by finite differences in our DFT code, 10 runs (189 atoms): 1,821 to 3,838 s each on 16 vCPUs (AMD EPYC, Intel Xeon).", "rev-vdW-DF2 relaxation with a molecule's height held in our DFT code, with the learned potential PET-MAD choosing the steps, 2 runs (189 atoms): 1,948 to 2,575 s each on 16 vCPUs (AMD EPYC, Intel Xeon)."]}